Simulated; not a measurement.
{"formula": "La5Zn", "space_group": "C2/m", "property": "magnetic ground state among collinear orders", "method": {"name": "r²SCAN", "program": "dft", "known_error": "On metals with no moment on V to Ni or in an f shell in our tests, it told rightly whether a magnet has a net moment or is an antiferromagnet in 4 of 7, gave moments to 7 of 18 that have no magnetic order, and made weak magnets' moments several times too large. Its competing phases and elements may have used any of our builds. Put on one zero, their energies agreed within 0.13 meV per atom in nine of ten, but about one magnetic run in fifty ended in another state."}, "notes": ["The moments are spins alone, and a site's is that within a sphere whose radius is about 0.4 of its atom's shortest bond.", "A label such as La2 counts that element's sites, in the structure's order."], "caution": "Some of these results are doubtful; see the notes after them.", "values": {"magnetic_order": "antiferromagnetic", "kind_of_order_is_decided_in_this_method": true, "net_moment_μB_per_formula_unit": 0.0, "site_moments_μB": {"La2": [0.12, -0.12]}, "list_of_orders": [{"order": "the ground state's order", "energy_meV_per_magnetic_atom": 0}, {"order": "parallel spins (0.2 μB on La)", "energy_meV_per_magnetic_atom": 21}, {"order": "no moments", "energy_meV_per_magnetic_atom": 24}]}, "structure": {"cell": {"a": 12.841, "b": 3.853, "c": 9.039, "beta": 112.58}, "sites": [["La", "2a", 0, 0, 0], ["La", "4i", 0.3361, 0, 0.2055], ["La", "4i", 0.3618, 0, 0.6372], ["Zn", "2c", 0, 0, 0.5]], "relaxed_in": "r²SCAN", "starting_structure": "a calculated one from the Alexandria database"}, "ground_state": {"method": "r²SCAN", "program": "dft", "energy_above_hull_meV_per_atom": 24}, "notes_on_the_results": {"notes": ["By their coarse meshes of k-points, the list's energies can be several meV off.", "The crystal's relaxation began in space group Cm with 6 atoms in the primitive cell, and ended within 0.03 Å of the higher symmetry of space group C2/m.", "The crystal lies 24 meV per atom above another structure of this formula, one from Alexandria in space group P4/mmm.", "Spins are parallel out to 3.85 Å, and opposed in all of the La2–La2 pairs at 4.01 Å and in all at 5.37 Å. The spins form alternating (001) layers, 3.4 to 4.9 Å apart. DFT often gives a metal weak moments that the real one lacks, so this one's may not be real.", "This is the lowest state found from 11 collinear starts. The list's distances and energies, per magnetic atom, are from rougher runs with fewer k-points, on the structure relaxed from parallel spins. Some spins of a parallel start turned over by themselves, so there is no relaxed parallel state to compare with. The atoms that count as magnetic here are 2/5 of the La."]}}